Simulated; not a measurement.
{"capacitor": "A film of polar (Pca2₁) Hf₀.₅Zr₀.₅O₂ (001), 8 cation planes thick, at the polar bulk's lattice, between O-ended RuO₂(100) electrodes, with 1/2 O removed for each outermost cation at the top face", "model": "It's a periodic stack at 0 K, which starts as one domain with abrupt, coherent interfaces, though the search may move their outermost anions. One slab of the electrode joins the film's top to the next image's bottom, which shorts the capacitor. The cell's area is 79.2 Å², each plane has 6 of the film's cations, and the electrodes are strained onto it. The alloy is one ordered arrangement, with the same composition in every layer, so its gap can differ from a random alloy's. Unless a change is named, the film starts stoichiometric, with each face ending in half of a plane of O, one for each outermost cation. Polarisation is counted from the cubic fluorite's, with every O kept between its two planes of cations.", "method": "Plane-wave PAW DFT in VASP 6.6.1 at 520 eV, with 2 irreducible k-points, Gaussian smearing of 0.15 eV and no spin. For each face the learned potential PET-MAD proposed structures, from a basin-hopping search of the registry and the outermost atoms' places, at one orientation of the electrode. Where it found several low ones, they were ranked by three DFT steps each, in a film of 6 cation planes whose middle was held as in the bulk. The whole stack's atoms and its third cell vector were then relaxed in r²SCAN+rVV10, with PET-MAD proposing the steps. Every other method is a single point on that structure. A barrier is the distance from the Fermi level to the film's band edge, extrapolated to its outermost cations along the straight line of the electrostatic potential at its middle's atoms, whose slope is the field. In a polar (001) fluorite that line is fitted with a tail from each face, which falls to 31% a plane, so its field is the one that the middle would have without the faces' distortions. r²SCAN+rVV10's edges are those of a crystal that repeats the film's middle, on a Γ-centred mesh and without spin–orbit coupling. Each other method's edges are those, moved by its difference from r²SCAN+rVV10 in the bulk. r²SCAN+rVV10, PBEsol, LDA and RPBE, whose gaps are too small, are each self-consistent in the whole stack, as is TASK, whose gap is wider. The values with HSE06's edges keep r²SCAN+rVV10's potential and Fermi level in the stack. The polarisation is the Berry phase of the crystal that repeats the middle, and the displacement field adds the electrons' response to the film's field, by PBEsol's optical permittivity. A layer's offset is null where it lacks a fifth or more of the bulk's anions. A contact is a pair within 1.2 times the sum of its covalent radii, and isn't a bond where anions lie between two metals.", "known_errors": "These ideal interfaces miss our marks against measured ones, which are rough, oxidised and full of defects. Our 52 barriers with HSE06's edges are a mean of 0.6 eV (28%) off, counting three that we couldn't calculate as wholly wrong, and their changes between electrodes 0.47 eV (94%), with 71% of signs right. In GaN the Fermi level always came out too near the valence band, by up to 1.2 eV. In our own tests, HSE06 in the whole stack differed from its edges alone by a mean of 0.15 eV, and by up to 0.7 (25%). An electrode twice as thick moved two stacks' barriers by up to 0.07 eV (3%), and Quantum ESPRESSO matched VASP's PBEsol barriers to a mean of 0.01 eV (under 1%). The barriers' changes on switching also miss our mark. Eight are a mean of 0.7 eV (130%) from measured ones, which is worse than guessing no change. SrRuO₃'s screening length on BaTiO₃ is 2.1 and 3.4 times two measured ones. An electrode twice as thick moved two stacks' changes by 0.05 eV (14 and 10%). These energies have no measured values to be checked against. Faces of nearly the same energy can have very different barriers, and the search can miss a lower one. Between HfO₂, Hf₀.₅Zr₀.₅O₂ and ZrO₂ on one electrode, beyond the usual shift between those films, 30% of the barriers differed by over 0.25 eV (14% of their mean), and the worst by 2.5 eV, which can reverse the change on switching. So such a difference may come from the face that was found, and not from the film or electrode.", "numerical_checks": {"polarised_upwards": "The relaxation took 50 DFT points, and left a largest force of 0.487 eV/Å. A single point with spin ended with moments of up to 1.19 µB, on Ru, and an energy 0.935 eV a cell lower.", "polarised_downwards": "The relaxation took 6 DFT points, and left a largest force of 0.028 eV/Å. With the faces' tails fitted, r²SCAN+rVV10's voltage across the film, as the top's barrier less the bottom's, is 0.37 V, where a plain line gives 0.22. A single point with spin ended with moments of up to 1.16 µB, on Ru, and an energy 0.864 eV a cell lower. A finer k-mesh moves PBEsol's barriers by up to 0.006 eV (0.1% of its gap), and the voltage across the film from 0.356 to 0.355 V (by 0%). Spin moves r²SCAN+rVV10's barriers by up to 0.109 eV (2.4% of its gap), and the voltage across the film from 0.374 to 0.434 V (by 16%)."}, "doubts": ["In the capacitor that it's compared with, spin moves r²SCAN+rVV10's barriers by up to 0.140 eV (3.0% of its gap), and the voltage across the film from -1.591 to -1.704 V (by 7%).", "Some of these results are doubtful; see the notes after them."], "the_film's_bulk": {"lattice": "stress-free", "atoms_in_its_cell": 12, "that_cell's_r²SCAN+rVV10_edges_A": [5.245, 5.035, 5.057], "angles_deg": [90.0, 90.0, 90.0], "gaps_eV": {"r²SCAN+rVV10": 4.59, "PBEsol": 4.03, "LDA": 3.97, "RPBE": 4.14, "TASK": 5.33, "HSE06": 5.75}, "the_polar_phase's_r²SCAN+rVV10_polarisation_across_the_film_uC_per_cm2": 54.7, "its_PBEsol_optical_permittivity": 5.22}, "the_electrodes": {"crystal": "rutile RuO₂", "face": "O-ended RuO₂(100)", "r²SCAN+rVV10_bulk_a_b_c_A": [4.474, 4.474, 3.113], "principal_strains_to_fit_the_film_percent": [-1.3, -4.0], "atomic_planes": 15, "atoms_in_its_first_plane": {"O": 6}}, "what_the_change_does": {"about": "These are against the same capacitor with no change. The changed face was searched afresh, so they include any change in its reconstruction or registry, which can outweigh a small change's own effect. The O goes to O₂ at 0 K, with no zero-point energy or correction of the molecule's binding.", "without_the_change": "It stays polar, with 64% of the bulk's polarisation across its middle, though at a face it became distorted.", "polarised_upwards": {"outcome": "All of its layers became distorted or tetragonal. Its middle is no longer one crystal: its layers differ, or its cells side by side do, as in domains. So no barrier or polarisation is given.", "energy_of_the_change_eV_for_each_atom_removed": {"r²SCAN+rVV10": 3.22, "PBEsol": 3.17, "LDA": 3.65, "RPBE": 2.47, "the_methods_agree_in_sign": "yes", "PBEsol_on_a_finer_k-mesh": 3.15, "r²SCAN+rVV10_with_spin": 3.42}}, "polarised_downwards": {"outcome": "It stays polar, with 95% of the bulk's polarisation across its middle.", "shift_of_the_top's_electron_barrier_eV": {"r²SCAN+rVV10": -1.56, "PBEsol": -1.39, "LDA": -1.38, "RPBE": -1.42, "TASK": -1.74, "the_methods_agree_in_sign": "yes"}, "energy_of_the_change_eV_for_each_atom_removed": {"r²SCAN+rVV10": 2.24, "PBEsol": 2.3, "LDA": 2.77, "RPBE": 1.61, "the_methods_agree_in_sign": "yes", "PBEsol_on_a_finer_k-mesh": 2.28, "r²SCAN+rVV10_with_spin": 2.47}}}, "polarised_upwards": {"outcome": "All of its layers became distorted or tetragonal. Its middle is no longer one crystal: its layers differ, or its cells side by side do, as in domains. So no barrier or polarisation is given.", "between_the_outermost_cation_planes_A": 17.72, "r²SCAN+rVV10_cation_planes_from_the_bottom": {"height_A": [0.0, 2.44, 5.01, 7.55, 10.09, 12.63, 15.17, 17.72], "cations'_offset_above_their_layer's_anions_A": [null, -0.11, -0.1, -0.09, -0.09, -0.09, -0.08, null], "that_offset_in_the_bulk_A": [0.29, 0.29, 0.29, 0.29, 0.29, 0.29, 0.29, 0.29], "states_at_the_Fermi_level_per_eV_and_cation": [0.046, 0.0021, 0.00016, 1.5e-05, 1.5e-05, 0.00015, 0.002, 0.036], "nearest_phase_of_each_pair_of_neighbouring_layers": ["distorted", "tetragonal", "tetragonal", "tetragonal", "tetragonal", "tetragonal", "tetragonal"], "cations'_mean_Bader_charge_e": [2.63, 2.67, 2.67, 2.67, 2.67, 2.67, 2.67, 2.6]}, "r²SCAN+rVV10_interfaces": {"bottom": {"outermost_cations_to_the_electrode's_first_plane_A": 1.58, "that_plane's_buckling_A": 0.5, "outermost_non-metals'_heights_beyond_those_cations_A": {"O": [0.91, 0.92, 0.96, 0.99, 1.07, 1.33]}, "contacts_from_the_film_to_the_electrode": [{"pair": "O–Ru", "per_nm2": 7.6, "shortest_and_mean_A": [1.91, 2.0]}, {"pair": "Zr–O", "per_nm2": 3.8, "shortest_and_mean_A": [2.05, 2.1]}, {"pair": "Hf–O", "per_nm2": 6.3, "shortest_and_mean_A": [2.05, 2.2]}, {"pair": "Zr–Ru", "per_nm2": 7.6, "shortest_and_mean_A": [2.94, 3.29]}, {"pair": "Hf–Ru", "per_nm2": 6.3, "shortest_and_mean_A": [2.98, 3.15]}], "the_film_is_reconstructed_here": "Its atoms under the outermost cations lie up to 1.1 Å from the bulk's sites.", "Bader_charge_of_the_electrode's_nearer_half_e_per_nm2": -1.77, "outermost_non-metals'_mean_Bader_charges_e": {"O": -1.14}, "search": "PET-MAD relaxed 192 structures, and DFT tried 4. In J/m² over the chosen one they had 0.00, 0.00, 0.01, 0.05 in r²SCAN+rVV10, roughly, and 0.00, 0.00, 0.00, 0.14 on PET-MAD."}, "top": {"outermost_cations_to_the_electrode's_first_plane_A": 1.3, "that_plane's_buckling_A": 0.5, "outermost_non-metals'_heights_beyond_those_cations_A": {"O": [0.82, 1.04, 1.18]}, "contacts_from_the_film_to_the_electrode": [{"pair": "O–Ru", "per_nm2": 3.8, "shortest_and_mean_A": [1.94, 2.0]}, {"pair": "Zr–O", "per_nm2": 7.6, "shortest_and_mean_A": [2.05, 2.28]}, {"pair": "Hf–O", "per_nm2": 7.6, "shortest_and_mean_A": [2.11, 2.17]}, {"pair": "Zr–Ru", "per_nm2": 10.1, "shortest_and_mean_A": [2.7, 3.42]}, {"pair": "Hf–Ru", "per_nm2": 7.6, "shortest_and_mean_A": [2.98, 3.31]}], "the_film_is_reconstructed_here": "Its atoms under the outermost cations lie up to 1.1 Å from the bulk's sites.", "how_its_atoms_are_counted": "Some like atoms of neighbouring planes overlap in height. ", "Bader_charge_of_the_electrode's_nearer_half_e_per_nm2": -4.6, "outermost_non-metals'_mean_Bader_charges_e": {"O": -1.18}, "search": "PET-MAD relaxed 192 structures, and DFT tried 4. In J/m² over the chosen one they had 0.00, 0.06, 0.02, 0.00 in r²SCAN+rVV10, roughly, and 0.00, 0.02, 0.03, 0.03 on PET-MAD."}}, "r²SCAN+rVV10_structure": {"formula": "O153Hf24Zr24Ru30", "cell_A": [[5.245, 0.0, 0.0], [0.005, 15.105, 0.0], [1.495, 1.113, 32.171]], "only_these_atoms_are_printed": "those from 0.7 Å inside the outermost cations' planes to 3.7 Å outside", "atoms_x_y_z_A": "O 2.78 0.04 -3.64; O 4.20 12.68 -3.49; O 0.98 2.38 -3.47; O 0.75 10.10 -3.41; O 2.55 7.51 -3.38; O 4.45 4.96 -3.34; Ru 1.19 0.57 -2.69; Ru 2.56 13.48 -2.67; Ru 4.36 10.91 -2.64; Ru 0.94 8.32 -2.57; Ru 2.83 5.74 -2.54; Ru 4.73 3.15 -2.52; O 2.61 11.70 -1.81; O 4.57 9.16 -1.66; O 4.95 1.30 -1.65; O 0.95 14.02 -1.63; O 1.25 6.52 -1.43; O 2.31 1.31 -1.33; O 3.34 4.11 -1.31; O 3.88 6.60 -1.07; O 3.53 14.11 -0.99; O 0.70 3.70 -0.96; O 1.80 9.11 -0.92; O 4.96 11.65 -0.91; Hf 5.15 14.98 -0.09; Hf 4.98 5.22 -0.09; Zr 2.46 2.71 -0.05; Zr 3.00 12.46 0.05; Hf 0.16 9.90 0.07; Zr 2.44 7.46 0.12; O 1.73 3.48 17.02; Hf 5.13 12.61 17.54; Hf 5.23 7.62 17.66; Zr 2.55 9.76 17.76; Hf 5.19 2.22 17.77; Zr 2.54 14.96 17.78; Zr 3.04 4.75 17.82; O 1.11 11.15 18.54; O 3.50 13.43 18.75; O 1.51 1.31 18.76; O 4.80 5.90 18.81; O 1.32 8.41 18.90; O 3.87 8.64 19.05; O 4.12 0.93 19.14; O 3.98 3.44 19.15; O 0.73 13.62 19.25; Ru 2.72 1.98 20.21; Ru 4.36 14.37 20.29; Ru 0.60 4.26 20.30; Ru 0.86 11.87 20.33; Ru 4.24 6.92 20.38; Ru 2.31 9.36 20.42; O 2.70 0.12 21.07; O 1.06 2.63 21.13; O 2.67 7.60 21.18; O 4.51 12.63 21.20; O 4.41 5.19 21.20; O 0.81 10.13 21.23"}}, "polarised_downwards": {"outcome": "It stays polar, with 95% of the bulk's polarisation across its middle.", "between_the_outermost_cation_planes_A": 17.73, "barriers_at_the_bottom_and_top_eV": {"HSE06's edges on r²SCAN+rVV10's line-up": {"for_electrons": [2.22, 2.6], "for_holes": [3.53, 3.16]}, "r²SCAN+rVV10": {"for_electrons": [1.8, 2.17], "for_holes": [2.79, 2.42]}, "PBEsol": {"for_electrons": [1.47, 1.83], "for_holes": [2.55, 2.2]}, "LDA": {"for_electrons": [1.42, 1.79], "for_holes": [2.55, 2.19]}, "RPBE": {"for_electrons": [1.58, 1.92], "for_holes": [2.56, 2.22]}, "TASK": {"for_electrons": [2.21, 2.56], "for_holes": [3.12, 2.77]}, "PBEsol_on_a_finer_k-mesh": {"for_electrons": [1.48, 1.84], "for_holes": [2.55, 2.19]}, "r²SCAN+rVV10_with_spin": {"for_electrons": [1.69, 2.13], "for_holes": [2.9, 2.47]}}, "upward_field_in_the_film_MV_per_cm": {"r²SCAN+rVV10": 2.1, "PBEsol": 2.0, "LDA": 2.1, "RPBE": 1.9, "TASK": 2.0}, "r²SCAN+rVV10_in_the_middle": {"upward_polarisation_of_its_structure_at_no_field_uC_per_cm2": -51.8, "upward_displacement_field_uC_per_cm2": -50.8, "strain_across_the_film_percent": 0.1}, "r²SCAN+rVV10_cation_planes_from_the_bottom": {"height_A": [0.0, 2.47, 5.02, 7.55, 10.09, 12.62, 15.16, 17.73], "cations'_offset_above_their_layer's_anions_A": [null, -0.26, -0.27, -0.28, -0.28, -0.27, -0.31, null], "that_offset_in_the_bulk_A": [-0.29, -0.29, -0.29, -0.29, -0.29, -0.29, -0.29, -0.29], "states_at_the_Fermi_level_per_eV_and_cation": [0.045, 0.0023, 0.00015, 1.1e-05, 9.5e-06, 0.00014, 0.0019, 0.035], "nearest_phase_of_each_pair_of_neighbouring_layers": ["polar downwards, but distorted", "polar downwards", "polar downwards", "polar downwards", "polar downwards", "polar downwards", "polar downwards"], "cations'_mean_Bader_charge_e": [2.61, 2.66, 2.67, 2.67, 2.67, 2.67, 2.66, 2.61]}, "r²SCAN+rVV10_interfaces": {"bottom": {"outermost_cations_to_the_electrode's_first_plane_A": 1.44, "that_plane's_buckling_A": 0.58, "outermost_non-metals'_heights_beyond_those_cations_A": {"O": [0.71, 0.73, 0.78, 0.98, 1.02, 1.21]}, "contacts_from_the_film_to_the_electrode": [{"pair": "O–Ru", "per_nm2": 7.6, "shortest_and_mean_A": [1.87, 2.03]}, {"pair": "Zr–O", "per_nm2": 6.3, "shortest_and_mean_A": [2.01, 2.13]}, {"pair": "Hf–O", "per_nm2": 5.0, "shortest_and_mean_A": [2.01, 2.08]}, {"pair": "Hf–Ru", "per_nm2": 7.6, "shortest_and_mean_A": [2.69, 3.32]}, {"pair": "Zr–Ru", "per_nm2": 7.6, "shortest_and_mean_A": [2.93, 3.2]}], "the_film_is_reconstructed_here": "Its atoms under the outermost cations lie up to 0.6 Å from the bulk's sites.", "Bader_charge_of_the_electrode's_nearer_half_e_per_nm2": -2.71, "outermost_non-metals'_mean_Bader_charges_e": {"O": -1.16}, "search": "PET-MAD relaxed 192 structures, and DFT tried 4. In J/m² over the chosen one they had 0.00, 0.00, 0.06, 0.03 in r²SCAN+rVV10, roughly, and 0.00, 0.00, 0.05, 0.08 on PET-MAD."}, "top": {"outermost_cations_to_the_electrode's_first_plane_A": 1.55, "that_plane's_buckling_A": 0.3, "outermost_non-metals'_heights_beyond_those_cations_A": {"O": [1.03, 1.07, 1.09]}, "contacts_from_the_film_to_the_electrode": [{"pair": "Zr–O", "per_nm2": 6.3, "shortest_and_mean_A": [1.99, 2.26]}, {"pair": "O–Ru", "per_nm2": 5.0, "shortest_and_mean_A": [2.0, 2.05]}, {"pair": "Hf–O", "per_nm2": 5.0, "shortest_and_mean_A": [2.08, 2.11]}, {"pair": "Zr–Ru", "per_nm2": 7.6, "shortest_and_mean_A": [2.89, 3.37]}, {"pair": "Hf–Ru", "per_nm2": 7.6, "shortest_and_mean_A": [3.02, 3.34]}], "the_film_is_reconstructed_here": "Its atoms under the outermost cations lie up to 1.5 Å from the bulk's sites.", "Bader_charge_of_the_electrode's_nearer_half_e_per_nm2": -3.2, "outermost_non-metals'_mean_Bader_charges_e": {"O": -1.16}, "search": "PET-MAD relaxed 192 structures, and DFT tried 4. In J/m² over the chosen one they had 0.00, 0.12, 0.11, 0.16 in r²SCAN+rVV10, roughly, and 0.00, 0.05, 0.07, 0.08 on PET-MAD."}}, "r²SCAN+rVV10_structure": {"formula": "O153Hf24Zr24Ru30", "cell_A": [[5.245, 0.0, 0.0], [0.005, 15.105, 0.0], [0.213, -3.717, 32.112]], "only_these_atoms_are_printed": "those from 0.7 Å inside the outermost cations' planes to 3.7 Å outside", "atoms_x_y_z_A": "O 2.16 12.58 -3.43; O 0.47 15.05 -3.42; O 3.90 2.39 -3.38; O 3.88 10.00 -3.38; O 0.30 7.45 -3.31; O 2.14 4.94 -3.24; Ru 0.57 13.31 -2.62; Ru 2.29 10.81 -2.62; Ru 4.12 0.64 -2.56; Ru 3.96 8.25 -2.49; Ru 0.50 5.71 -2.47; Ru 2.37 3.13 -2.44; O 0.68 11.49 -1.73; O 2.29 9.06 -1.61; O 2.51 1.31 -1.56; O 4.07 13.99 -1.30; O 4.13 6.46 -1.27; O 5.20 1.36 -1.21; O 0.98 4.10 -1.15; O 3.30 11.51 -1.02; O 1.48 6.66 -0.98; O 3.57 3.64 -0.78; O 4.69 9.09 -0.73; O 1.27 13.78 -0.71; Hf 5.00 12.42 -0.21; Zr 2.67 15.03 -0.12; Zr 2.60 5.23 -0.09; Hf 0.03 2.76 0.10; Zr 2.89 9.88 0.12; Hf 0.02 7.43 0.20; Zr 2.65 7.53 17.57; Hf 5.23 10.30 17.59; Zr 2.81 2.32 17.72; Hf 0.21 5.14 17.77; Hf 5.06 14.95 17.82; Zr 2.59 12.37 17.91; O 1.48 14.01 18.43; O 1.72 6.11 18.76; O 3.69 10.98 18.80; O 4.60 1.46 18.81; O 0.98 11.24 19.14; O 4.03 13.72 19.16; O 4.26 6.29 19.19; O 2.14 1.40 19.35; O 2.48 8.53 19.38; O 0.34 3.92 19.44; Ru 2.47 14.65 20.24; Ru 0.55 2.11 20.32; Ru 4.45 12.03 20.33; Ru 2.65 6.85 20.38; Ru 1.00 9.44 20.38; Ru 4.09 4.74 20.43; O 2.76 12.83 21.05; O 0.83 0.28 21.07; O 4.63 10.27 21.17; O 4.22 2.87 21.18; O 1.02 7.66 21.20; O 2.47 5.15 21.32"}}, "notes_on_the_results": {"doubts": ["With the film polarised upwards, it didn't keep its starting state throughout. All of its layers became distorted or tetragonal. Its middle is no longer one crystal: its layers differ, or its cells side by side do, as in domains. So no barrier or polarisation is given.", "With the film polarised upwards, the top electrode's plane 1, counted from the film, rearranged, with atoms 1.0 Å (rms) from its crystal's sites.", "With the film polarised downwards, spin moves r²SCAN+rVV10's barriers by up to 0.109 eV (2.4% of its gap), and the voltage across the film from 0.374 to 0.434 V (by 16%).", "Spin moves one of its differences of energy by 0.69 eV a cell (by 10%), as is shown beside it."]}, "run_times": ["r²SCAN+rVV10 relaxation of the film's bulk crystal in VASP (12 atoms): 974 s on 32 vCPUs (AMD EPYC).", "r²SCAN+rVV10, PBEsol, LDA, RPBE, TASK band edges of the film's bulk crystal in VASP (12 atoms): 110 s on 32 vCPUs (AMD EPYC).", "HSE06 band edges of the film's bulk crystal in VASP (12 atoms): 2,856 s on 32 vCPUs (AMD EPYC).", "r²SCAN+rVV10 Berry phases and PBEsol optical permittivity of the film's bulk crystal in VASP (12 atoms): 1,084 s on 32 vCPUs (AMD EPYC).", "r²SCAN+rVV10 relaxation of an electrode's bulk crystal in VASP (6 atoms): 665 s on 16 vCPUs (AMD EPYC).", "r²SCAN+rVV10 relaxation and single points of a molecule in VASP (2 atoms): 313 s on 16 vCPUs (AMD EPYC).", "search for an interface's structure with the learned potential PET-MAD, 4 runs (159 to 162 atoms): 707 to 1,305 s each on 32 vCPUs (AMD EPYC, Intel Xeon).", "first relaxation of a capacitor with the learned potential PET-MAD, 18 runs (195 to 234 atoms): 19 to 85 s each on 8 vCPUs (AMD EPYC, Intel Xeon).", "r²SCAN+rVV10 relaxation of a capacitor in VASP, with steps from PET-MAD, 24 runs (195 to 234 atoms): 2,261 to 11,655 s each on 32 vCPUs (AMD EPYC, Intel Xeon).", "r²SCAN+rVV10 single point of a capacitor in VASP, with Bader charges by critic2, 3 runs (231 to 234 atoms): 2,162 to 2,506 s each on 32 vCPUs (AMD EPYC).", "PBEsol, LDA, RPBE single points of a capacitor in VASP, 3 runs (231 to 234 atoms): 1,688 to 2,245 s each on 32 vCPUs (AMD EPYC, Intel Xeon).", "PBEsol single point of a capacitor in VASP, 3 runs (231 to 234 atoms): 2,043 to 3,593 s each on 32 vCPUs (AMD EPYC).", "r²SCAN+rVV10 single point of a capacitor with spin in VASP, 3 runs (231 to 234 atoms): 4,311 to 4,534 s each on 32 vCPUs (AMD EPYC).", "TASK single point of a capacitor in VASP, 3 runs (231 to 234 atoms): 2,273 to 2,730 s each on 32 vCPUs (AMD EPYC, Intel Xeon).", "r²SCAN+rVV10 band edges and Berry phase of a crystal that repeats the film's middle in VASP, 3 runs (12 atoms): 71 to 86 s each on 32 vCPUs (AMD EPYC, Intel Xeon)."]}